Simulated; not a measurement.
{"formula": "Sc2NiAl", "space_group": "P4/mmm", "property": "electric field gradients and quadrupole couplings", "method": {"name": "r²SCAN", "program": "our DFT code", "known_error": "In our tests on 74 crystals, 83 quadrupole couplings of various elements lay typically 10% from the measured ones, and within 25% four times in five, though small ones can be far off."}, "notes": ["The gradients are for atoms at rest. Vzz is the tensor's principal value of largest size. A coupling is the size of eQVzz/h, for the isotope's tabulated quadrupole moment Q (Stone, IAEA, INDC(NDS)-0833, 2021).", "The gradient at Ni is less sure than the known error says. In our repeats of gradients over 0.3 × 10²¹ V/m² that passed our other checks, our DFT code's and VASP's sizes differed by over a quarter at 17 of 48 sites of Ni and 12 of 44 of Ir, against 4% of all others."], "caution": "Some of these results are doubtful; see the notes after them.", "values": {"sites": {"Sc": {"Vzz_1e21_V_per_m2": 0.85, "asymmetry": 0.0, "isotope": "45Sc", "quadrupole_coupling_size_MHz": 4.54, "highest_NQR_line_MHz": 0.972}, "Ni": {"Vzz_1e21_V_per_m2": -0.11, "asymmetry": 0.0, "isotope": "61Ni", "quadrupole_coupling_size_MHz": 0.441, "highest_NQR_line_MHz": 0.221}, "Al": {"Vzz_1e21_V_per_m2": -0.68, "asymmetry": 0.0, "Vzz_axis": "along c", "isotope": "27Al", "quadrupole_coupling_size_MHz": 2.41, "highest_NQR_line_MHz": 0.722}}}, "structure": {"cell": {"a": 3.229, "c": 6.718}, "sites": [["Sc", "2g", 0, 0, 0.2242], ["Ni", "1c", 0.5, 0.5, 0], ["Al", "1d", 0.5, 0.5, 0.5]], "relaxed_in": "r²SCAN", "starting_structure": "a calculated one from the Alexandria database"}, "ground_state": {"method": "r²SCAN", "program": "our DFT code", "energy_above_hull_meV_per_atom": 44, "magnetic_order": "none"}, "notes_on_the_results": {"notes": ["By Löwdin's projections, Al's p orbital along the axis of Vzz holds 0.99 electrons, and the two across it 0.84 each on average. These counts move charge from anions to cations, so they compare only between sites with like neighbours, and to about 0.03 electron. In our tests an imbalance of under 0.2 electron followed the gradient poorly.", "At Sc and Ni, a coarser mesh of k-points may change the gradient by up to a quarter, or by 0.04 × 10²¹ V/m² where it is small."]}, "run_times": {"this_property": ["Our DFT code, r²SCAN single point with electric field gradients (4 atoms, 14,256 k-points): 18 s on 16 vCPUs (AMD EPYC).", "Our DFT code, r²SCAN single point with electric field gradients (4 atoms, 5,408 k-points): 24 s on 4 vCPUs (AMD EPYC).", "Our DFT code, r²SCAN single point (4 atoms, 3,072 k-points): 20 s on 4 vCPUs (AMD EPYC).", "Together these used 7.7 vCPU-minutes."]}}